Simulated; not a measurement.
{"formula": "PdCl2", "space_group": "P2_1/c", "property": "Seebeck coefficient against doping and temperature", "of": {"carriers": "holes"}, "method": {"name": "Boltzmann equation at a constant relaxation time, on r²SCAN's bands with spin–orbit coupling and without rVV10", "program": "The DFT code and BoltzTraP2 26.3.1", "known_error": "In our tests on 18 doped crystals with gaps under 1 eV in r²SCAN, it missed 76 measured coefficients by 24 μV/K in the median, and nine in ten by under 100."}, "notes": ["BoltzTraP2 interpolated the bands from 362 k-points that symmetry leaves distinct, and misses further points near the edges by about 1 meV.", "Each mass is that of one parabolic band with as many holes and the same conductivity or Seebeck coefficient. Those are of the holes alone, and count the undoped crystal's own among them.", "The values without an axis are for grains of all orientations side by side. In so low a symmetry the axes are the conductivity's principal ones, which are found anew at each doping and temperature.", "While one sign of carrier conducts, the coefficient depends on how the relaxation time changes with energy, and not on its length. The second set of values has scattering in proportion to the density of states, which in doped crystals missed measurements by more, nearly always falling short, and sometimes had the wrong sign.", "Doping only moves the Fermi level in the static crystal's bands, which is crude at 10²¹ per cm³. Phonon drag and polarons are left out, and whether the crystal can be so doped or so heated isn't calculated."], "caution": "Some of these results are doubtful; see the notes after them.", "structure": {"cell": {"a": 5.518, "b": 3.83, "c": 6.456, "beta": 107.63}, "sites": [["Pd", "2a", 0, 0, 0], ["Cl", "4e", 0.2575, 0.243, 0.8145]], "relaxed_in": "r²SCAN+rVV10", "starting_structure": "a calculated one from the Materials Project"}, "values": {"net_doping_per_cm3": [1e+18, 1e+19, 1e+20, 1e+21], "seebeck_coefficient_microvolt_per_K": {"300 K": [563, 366, 182, 86], "600 K": [664, 494, 304, 154], "900 K": [-186, 398, 381, 205]}, "seebeck_coefficient_with_scattering_by_density_of_states_microvolt_per_K": {"300 K": [505, 309, 128, -14], "600 K": [552, 400, 207, 38], "900 K": [-339, 180, 270, 92]}, "seebeck_coefficient_by_axis_microvolt_per_K": {"best conducting": {"300 K": [562, 365, 180, 82], "600 K": [675, 490, 298, 149], "900 K": [-263, 486, 377, 201]}, "second": {"300 K": [568, 371, 188, 97], "600 K": [668, 510, 320, 171], "900 K": [70, 363, 398, 222]}, "third": {"300 K": [560, 363, 178, 70], "600 K": [633, 475, 284, 128], "900 K": [-323, 283, 351, 175]}}, "conductivity_over_relaxation_time_1e18_per_ohm_m_s": {"300 K": [0.017, 0.17, 1.6, 13], "600 K": [0.014, 0.13, 1.3, 11], "900 K": [0.084, 0.12, 0.93, 8.0]}, "conductivity_over_relaxation_time_by_axis_1e18_per_ohm_m_s": {"best conducting": {"300 K": [0.023, 0.23, 2.3, 17], "600 K": [0.019, 0.18, 1.8, 14], "900 K": [0.12, 0.14, 1.2, 10]}, "second": {"300 K": [0.017, 0.17, 1.7, 15], "600 K": [0.015, 0.14, 1.4, 12], "900 K": [0.069, 0.14, 1.1, 9.9]}, "third": {"300 K": [0.01, 0.1, 1.0, 7.1], "600 K": [0.0079, 0.076, 0.73, 5.4], "900 K": [0.062, 0.064, 0.47, 3.8]}}, "undoped_seebeck_coefficient_microvolt_per_K": {"600 K": -334, "900 K": -280}, "undoped_seebeck_coefficient_with_scattering_by_density_of_states_microvolt_per_K": {"600 K": -485, "900 K": -383}, "undoped_seebeck_coefficient_by_axis_microvolt_per_K": {"best conducting": {"600 K": -454, "900 K": -343}, "second": {"600 K": 14, "900 K": -389}, "third": {"600 K": -468, "900 K": -47}}, "undoped_conductivity_over_relaxation_time_1e18_per_ohm_m_s": {"600 K": 0.0038, "900 K": 0.092}, "undoped_conductivity_over_relaxation_time_by_axis_1e18_per_ohm_m_s": {"best conducting": {"600 K": 0.0054, "900 K": 0.14}, "second": {"600 K": 0.003, "900 K": 0.07}, "third": {"600 K": 0.0029, "900 K": 0.07}}, "undoped_carriers_of_each_sign_per_cm3": {"600 K": 7.9e+16, "900 K": 2.4e+18}, "fermi_level_below_the_valence_band_top_eV": {"300 K": [-0.1, -0.04, 0.03, 0.16], "600 K": [-0.28, -0.16, -0.03, 0.12], "900 K": [-0.41, -0.31, -0.14, 0.06]}, "conductivity_mass_in_electron_masses": {"300 K": [1.7, 1.7, 1.7, 2.1], "600 K": [2.1, 2.1, 2.2, 2.7], "900 K": [3.0, 3.0, 3.0, 3.5]}, "seebeck_mass_in_electron_masses": {"300 K": [1.7, 1.7, 1.8, 3.0], "600 K": [2.3, 2.3, 2.4, 3.2], "900 K": [3.0, 3.0, 3.0, 3.4]}, "highest_power_factor_over_relaxation_time_1e10_W_per_m_K2_s": {"300 K": 9.6, "600 K": 25, "900 K": 34}, "doping_at_that_power_factor_per_cm3": {"300 K": 1e+21, "600 K": 1e+21, "900 K": 1e+21}, "seebeck_coefficient_at_that_power_factor_microvolt_per_K": {"300 K": 86, "600 K": 154, "900 K": 205}, "with_a_coefficient_of_at_least_100_microvolt_per_K": {"highest_power_factor_over_relaxation_time_1e10_W_per_m_K2_s": {"300 K": 6.9}, "doping_at_that_power_factor_per_cm3": {"300 K": 4e+20}, "seebeck_coefficient_at_that_power_factor_microvolt_per_K": {"300 K": 101}}, "gap_of_these_bands_eV": 0.78}, "ground_state": {"method": "r²SCAN+rVV10", "program": "dft", "energy_above_hull_meV_per_atom": 0, "magnetic_order": "none"}, "notes_on_the_results": {"notes": ["The undoped crystal's own electrons and holes change the coefficient by 10 μV/K or more up to 10¹⁸ per cm³ at 600 K and up to 10¹⁹ at 900 K, and the second set's often at heavier doping and lower temperature too. Those values, of which some even have their sign reversed, hang on the gap, and on giving electrons and holes the same relaxation time. r²SCAN usually makes a gap too narrow. HSE06 gives these bands a gap of 2.08 eV.", "The bands have a gap of 0.78 eV, against a gap of 0.79 eV without spin–orbit coupling.", "Within 0.3 eV of their top, the valence bands have maxima at the zone-boundary point k = (0.5, 0, 0) (one valley), at the zone-boundary point k = (0, 0.5, 0.5) (one valley, 0.16 eV lower) and at the zone-boundary point k = (0, 0.5, 0.5) (one valley, 0.18 eV lower). Here k is in the reciprocal axes of the conventional cell. Valleys with a barrier of under 15 meV between them count as one.", "The undoped values hang on the gap, and the coefficient above all on the assumption that electrons and holes have the same relaxation time. At 600 K they hold only for a perfect crystal, since a real one's defects can outnumber so few carriers. At 300 K the gap is too wide for the sums to give them.", "The highest power factor is sought among the dopings of 10¹⁷ to 10²¹ per cm³ that give the coefficient the carriers' own sign, and leave the Fermi level within 0.5 eV of the gap. At 300, 600 and 900 K it is still rising at one of those limits. At 300 K its coefficient is under 100 μV/K in size, so the carriers' own conduction of heat would leave a poor thermoelectric.", "The remaining notes are on the crystal's structure and ground state.", "In our tests on compounds of Rh, Ir, Pd, Pt or Au with oxygen or a halogen, so narrow a gap in r²SCAN+rVV10 was typically 45 to 65% narrower than HSE06's, which may itself be too wide."]}, "run_times": {"this_property": ["r²SCAN single point, 2 runs (6 atoms): 5 s (72 k-points) and 10 s (294 k-points) on 4 vCPUs (AMD EPYC).", "r²SCAN single point with band energies (6 atoms, 160 k-points, bands at 274 k-points): 7 s on 16 vCPUs (AMD EPYC).", "r²SCAN single point with band energies, 2 runs (6 atoms, 160 k-points): 9 s (bands at 22 k-points) and 10 s (bands at 38 k-points) on 4 vCPUs (AMD EPYC).", "r²SCAN+SOC single point with band energies, 4 runs (6 atoms, 144 k-points): from 4 s (bands at 5 k-points) to 17 s (bands at 88 k-points) on 16 vCPUs, summing to 44 s.", "BoltzTraP2, band interpolation and Boltzmann transport (6 atoms, 8 bands, 362 irreducible k-points): 31 s on 4 vCPUs (AMD EPYC).", "BoltzTraP2, band interpolation and search for valleys (6 atoms, 8 bands, 362 irreducible k-points): 23 s on 4 vCPUs (AMD EPYC).", "Together these used 19 vCPU-minutes."]}}